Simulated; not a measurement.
{"formula": "NaCrSnS4", "space_group": "Pm", "property": "altermagnetism and spin splitting", "method": {"name": "r²SCAN", "program": "dft", "known_error": "Its classing of a given order agreed with a second analysis for all 137 antiferromagnets in our tests, so it is as sure as the calculated order and structure."}, "notes": ["The values leave out spin–orbit coupling.", "The remaining notes are on the crystal's structure and ground state.", "r²SCAN can choose the wrong magnetic order, or give one to a crystal that really has none."], "caution": "The crystal's structure or ground state is in some doubt; see the notes after the results.", "values": {"is_altermagnet": false, "largest_spin_moment_within_a_sphere_μB": 2.77}, "structure": {"cell": {"a": 6.212, "b": 3.627, "c": 7.22, "beta": 107.78}, "sites": [["Na", "1a", 0, 0, 0], ["Cr", "1a", 0.1444, 0, 0.5112], ["Sn", "1b", 0.6436, 0.5, 0.4997], ["S", "1a", 0.5402, 0, 0.7077], ["S", "1a", 0.7563, 0, 0.2985], ["S", "1b", 0.0587, 0.5, 0.7053], ["S", "1b", 0.224, 0.5, 0.3127]], "relaxed_in": "r²SCAN", "starting_structure": "a calculated one, made by putting other elements into a structure from the Materials Project or the Crystallography Open Database and relaxing it with the learned potential PET-OMat"}, "ground_state": {"method": "r²SCAN", "program": "dft", "energy_above_hull_meV_per_atom": 7, "magnetic_order": "antiferromagnetic"}, "notes_on_the_results": {"notes": ["In the calculated order, spins are parallel out to 3.63 Å, and opposed in all of the Cr–Cr pairs at 6.21 Å and in all at 7.19 Å. The real crystal's pattern can be another.", "It isn't an altermagnet, since a translation takes one spin's atoms to the other's, which makes the two spins' bands the same at every k-point. None of the orders that were searched is one.", "The remaining notes are on the crystal's structure and ground state.", "The crystal lies 7 meV per atom above another structure of this formula, one from our own calculations in space group P2/m.", "Without a U, the gap in r²SCAN of a compound with moments on an open d shell can be several times too narrow."]}}